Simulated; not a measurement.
{"formula": "CaMgP", "space_group": "I4/mmm", "property": "band gap", "method": {"name": "HSE06, without phonons or spin–orbit coupling, but for the values that name the coupling", "program": "dft", "known_error": "In our tests on 27 semiconductors to which it gave under 1 eV, HSE06 missed the measured gap by 0.2 eV on average."}, "notes": ["HSE06's band edges were sought on its k-mesh, at points where the ground state's bands lie at or near their edges, and where its own levels pointed to a narrower gap. So a place that symmetry doesn't fix is usually taken from those bands, and is only rough.", "The change that spin–orbit coupling makes to the gap is from HSE06 made self-consistent with it.", "Coordinates of k are in the reciprocal axes of the conventional cell."], "caution": "The crystal's structure or ground state is in some doubt; see the notes after the results.", "structure": {"cell": {"a": 4.127, "c": 14.946}, "sites": [["Ca", "4e", 0, 0, 0.1721], ["Mg", "4c", 0, 0.5, 0], ["P", "4e", 0, 0, 0.3714]], "relaxed_in": "r²SCAN", "starting_structure": "a calculated one from the Alexandria database"}, "values": {"band_gap_eV": 0.06, "gap_type": "indirect", "valence_top_at": "near k = (0.09, 0.09, 0.98)", "conduction_bottom_at": "zone-boundary point k = (0.5, 0.5, 0)", "least_direct_gap_eV": 0.54, "least_direct_gap_at": "zone-boundary point k = (0, 0, 1)", "band_gap_with_spin_orbit_eV": 0.06, "least_direct_gap_with_spin_orbit_eV": 0.54}, "ground_state": {"method": "r²SCAN", "program": "dft", "energy_above_hull_meV_per_atom": 52, "band_gap_eV": 0.0, "magnetic_order": "none"}, "notes_on_the_results": {"notes": ["The remaining notes are on the crystal's structure and ground state.", "The ground state's bands, in r²SCAN, touch or overlap only slightly, and that functional can close a real gap."]}, "run_times": {"this_property": ["HSE06 single point with band energies, 2 runs (6 atoms, 147 k-points): 7 s (bands at 4 k-points) and 12 s (bands at 3 k-points) on 16 vCPUs (AMD EPYC).", "r²SCAN+SOC single point with band energies (6 atoms, 243 k-points, with a search for the band edges over many further k-points): 8 s on 16 vCPUs (AMD EPYC).", "HSE06+SOC single point with band energies, 2 runs (6 atoms, 147 k-points, bands at 3 k-points): 70 to 71 s each on 16 vCPUs (AMD EPYC).", "Together these used 45 vCPU-minutes."]}}